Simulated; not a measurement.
{"formula": "Si3N4", "space_group": "Fd-3m", "property": "Bader charges", "method": {"name": "r²SCAN, with Bader's analysis of the density", "program": "our DFT code", "known_error": "In our tests on over 100 crystals, our DFT code's and VASP's mean charges of an element differed by 0.01 e in the median, and by about 0.3 e at most, in perchlorates, where our DFT code's match a calculation with all the electrons."}, "notes": ["Sites are numbered by element in the order of the structure's list, and are given only where an element's atoms differ by 0.05 e or more.", "A Bader charge is not an oxidation state: in a salt it's usually smaller, and in an alloy it also counts how the atoms share the space.", "Our own script averages the atoms' charges, and gives any maximum of the density on a bond between two like atoms of a non-metal or metalloid to those atoms.", "The remaining notes are on the crystal's structure and ground state.", "The gap in r²SCAN is typically 20 to 30% too narrow, by our tests."], "values": {"mean_charges_e": {"Si": 3.19, "N": -2.39}, "charges_of_unlike_sites_e": {"Si1": 3.15, "Si2": 3.21}, "mean_basin_volumes_Å3": {"Si": 3.0, "N": 12.2}}, "structure": {"origin_choice": 2, "cell": {"a": 7.73}, "sites": [["Si", "8a", 0.125, 0.125, 0.125], ["Si", "16d", 0.5, 0.5, 0.5], ["N", "32e", 0.2574, 0.2574, 0.2574]], "relaxed_in": "r²SCAN", "starting_structure": "a calculated one from the Open Quantum Materials Database"}, "ground_state": {"method": "r²SCAN", "program": "our DFT code", "energy_above_hull_meV_per_atom": 161, "magnetic_order": "none"}, "notes_on_the_results": {"notes": ["The remaining notes are on the crystal's structure and ground state.", "The crystal lies 161 meV per atom above another structure of this formula, a measured one (COD 2102550) in space group P6_3/m."]}, "run_times": {"this_property": ["Our DFT code, r²SCAN single point with Bader charges (14 atoms, 7×7×7 k-mesh): 17 s on 4 vCPUs (AMD EPYC)."]}}